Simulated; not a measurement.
{"series": "added N (2 for each (1×1) cell), on bare B2 (110) faces of the class: metal", "what_changes": "the material, and with it the slab's cell and thickness", "about": "These values are gathered from the members' own records, and the series may have further members that aren't given here. A pair of members is compared in the methods that have both. The methods disagree on it if two put it in opposite orders, each by more than any stated margin, and it's otherwise too close to tell if one is within that margin. Signs are counted likewise. A percentage is null where the mean size is within the margin. Agreement between methods doesn't show that they're right.", "quantities": [{"quantity": "the mean energy of 1/2 N₂(g) → N(surface), in eV", "methods_and_checks": ["r²SCAN+rVV10, on the lowest structures that a search on learned potentials and DFT's relaxations found. A mean or a change counts from the starting surface. RPBE and rev-vdW-DF2 are single points on the r²SCAN+rVV10 structures and lattice, and of those only rev-vdW-DF2 has dispersion. The cell keeps the untreated lattice, so a modified layer can be strained. Energies have no zero-point, thermal or spin–orbit terms, and none is a barrier. Against measurements, r²SCAN+rVV10 overbound atoms on metals by a mean 12% of their bonds (28% for halogens), where RPBE erred by 5%, and its shifts of levels were off by 38%. Both missed our marks."], "members": [{"member": "bare NiAl(110), at 17.3 per nm²", "note": "Back bonds broken in the cell: 63. Added atoms that lie beneath a neighbour: 7. Atoms other than H, N, O, S and halogens that lie over 1.2 Å from the starting places that they best match: 10 Al (up to 4.2 Å; 6 lifted by over 1.5 Å, and at most 3.8) and 7 Ni (up to 2.7 Å). With so many moved, another matching of the atoms could give far fewer broken and new bonds. New bonds among the surface's own atoms: 23 Ni–Ni and 5 Al–Ni. Its own record lists a doubt.", "r²SCAN+rVV10": -0.76, "RPBE": -0.09, "rev-vdW-DF2": -0.65}, {"member": "bare RuAl(110), at 16.0 per nm²", "note": "Back bonds broken in the cell: 39. Added atoms that lie beneath a neighbour: 8. Atoms other than H, N, O, S and halogens that lie over 1.2 Å from the starting places that they best match: 8 Al (up to 3.6 Å; 4 lifted by over 1.5 Å, and at most 1.9) and 4 Ru (up to 2.5 Å). With so many moved, another matching of the atoms could give far fewer broken and new bonds. New bonds among the surface's own atoms: 12 Ru–Ru. Its own record lists a doubt.", "r²SCAN+rVV10": -0.54, "RPBE": 0.12, "rev-vdW-DF2": -0.45}], "agreement": {"margin": 0.03, "all methods": {"on_each_member's_sign": {"agree": 1, "disagree": 1}, "on_each_pair's_order": {"agree": 1, "disagree": 0}}, "RPBE against r²SCAN+rVV10": {"on_each_member's_sign": {"agree": 1, "disagree": 1}, "on_each_pair's_order": {"agree": 1, "disagree": 0}, "mean_difference": 0.665, "mean_absolute_difference_as_percent_of_the_mean_size": 102.3, "mean_absolute_difference_in_changes_between_members_as_percent_of_their_mean_size": 4.5}, "rev-vdW-DF2 against r²SCAN+rVV10": {"on_each_member's_sign": {"agree": 2, "disagree": 0}, "on_each_pair's_order": {"agree": 1, "disagree": 0}, "mean_difference": 0.1, "mean_absolute_difference_as_percent_of_the_mean_size": 15.4, "mean_absolute_difference_in_changes_between_members_as_percent_of_their_mean_size": 9.1}}}, {"quantity": "the change of the work function, in eV", "methods_and_checks": ["r²SCAN+rVV10, on the lowest structures that a search on learned potentials and DFT's relaxations found. A mean or a change counts from the starting surface. RPBE and rev-vdW-DF2 are single points on the r²SCAN+rVV10 structures and lattice, and of those only rev-vdW-DF2 has dispersion. The cell keeps the untreated lattice, so a modified layer can be strained. Energies have no zero-point, thermal or spin–orbit terms, and none is a barrier. Against measurements, r²SCAN+rVV10 overbound atoms on metals by a mean 12% of their bonds (28% for halogens), where RPBE erred by 5%, and its shifts of levels were off by 38%. Both missed our marks. A rebuilt layer's shift of levels depends on the structure that its search ended in, which all the methods share. In 76 such layers a second search moved it by a mean 22% (0.24 eV) in r²SCAN+rVV10, and by up to 2 eV, with a change of sign. It moved 78 plain overlayers' shifts by a mean 4%, and seven of those by 0.05 to 0.5 eV."], "members": [{"member": "bare NiAl(110), at 17.3 per nm²", "note": "Its own record lists a doubt.", "r²SCAN+rVV10": -0.74, "RPBE": -0.7, "rev-vdW-DF2": -0.57}, {"member": "bare RuAl(110), at 16.0 per nm²", "note": "Its own record lists a doubt.", "r²SCAN+rVV10": -1.23, "RPBE": -1.18, "rev-vdW-DF2": -1.12}], "agreement": {"margin": 0.03, "all methods": {"on_each_member's_sign": {"agree": 2, "disagree": 0}, "on_each_pair's_order": {"agree": 1, "disagree": 0}}, "RPBE against r²SCAN+rVV10": {"on_each_member's_sign": {"agree": 2, "disagree": 0}, "on_each_pair's_order": {"agree": 1, "disagree": 0}, "mean_difference": 0.045, "mean_absolute_difference_as_percent_of_the_mean_size": 4.6, "mean_absolute_difference_in_changes_between_members_as_percent_of_their_mean_size": 2.0}, "rev-vdW-DF2 against r²SCAN+rVV10": {"on_each_member's_sign": {"agree": 2, "disagree": 0}, "on_each_pair's_order": {"agree": 1, "disagree": 0}, "mean_difference": 0.14, "mean_absolute_difference_as_percent_of_the_mean_size": 14.2, "mean_absolute_difference_in_changes_between_members_as_percent_of_their_mean_size": 12.2}}}]}